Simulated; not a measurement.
{"formula": "Sr2MgTeO6", "space_group": "C2/m", "property": "point defect", "of": {"defect": "Te on Mg's site"}, "method": {"name": "r²SCAN supercell at one k-point, searched from several starting structures in PBEsol, corrected for its size, and set against HSE06's band edges", "program": "VASP 6.6.1, with our DFT code for the band edges and the permittivity, and pydefect 0.10.1 for the correction", "known_error": "This sort of defect wasn't checked systematically, but donors' levels deeper than 0.1 eV were 0.4 eV from measured ones on average, and anion vacancies' 0.6 eV; formation energies were 0.5 eV off for Schottky and Frenkel pairs, nearly all in halides, and a like calculation of neutral oxygen vacancies was 0.8 eV off."}, "notes": ["Charges from +4 to +2 were calculated, in a supercell of 60 atoms whose images lie 9.7 Å apart. There, at one mean-value k-point, away from Γ, VASP relaxed nine defect structures with PBEsol, and then, with r²SCAN, the best at each charge that the defect held. A relaxation stops, often at its first step in the second functional, once it is predicted to gain under 4 meV more in the first or 8 meV in the second, and that gain is counted. One that runs out of steps may have up to 50 meV left. The size correction (after Kumagai and Oba) uses a static permittivity of 12.9 to 15.8 by axis.", "The remaining notes are on the crystal's structure and ground state.", "The gap in r²SCAN is typically 20 to 30% too narrow, by our tests."], "caution": "Some of these results are doubtful; see the notes after them.", "values": {"host_band_gap_eV": 4.58, "stable_charges": [4, 2], "further_charges_may_be_stable": true, "transition_levels": [{"charges": "+4/+2", "above_valence_band_eV": 1.86, "below_conduction_band_eV": 2.73}], "formation_energy_with_fermi_level_at_valence_band_top_eV": {"+4": -6.21, "+3": -4.04, "+2": -2.5}, "formation_energy_with_fermi_level_in_mid_gap_eV": 2.09, "growth_for_these_energies": {"favours_the_defect": "most", "chemical_potentials_from_elements_at_0_K_eV": {"Te": 0.0, "Mg": -4.42}, "in_equilibrium_with": ["solid SrTeO₃ from the Materials Project"]}, "opposite_growth": {"chemical_potentials_from_elements_at_0_K_eV": {"Te": -4.14, "Mg": -4.85}, "in_equilibrium_with": ["O₂ gas at 1000 K and 1 bar", "solid Sr₃TeO₆ from the Materials Project", "solid MgO from the Materials Project"], "adds_to_formation_energy_eV": 3.72}, "capture_of_a_carrier": {"charge_before": 4, "captures": "electron", "zero_phonon_line_eV": 2.42, "relaxation_energy_eV": 0.75, "mean_phonon_energy_meV": 72, "huang_rhys_factor": 10.4, "classical_barrier_to_nonradiative_capture_eV": 0.93, "emission_peak_if_radiative_eV": 1.67, "emission_width_at_300_K_eV": 0.58}}, "structure": {"cell": {"a": 9.694, "b": 5.596, "c": 5.63, "beta": 125.43}, "sites": [["Sr", "4i", 0.2499, 0, 0.7481], ["Mg", "2a", 0, 0, 0], ["Te", "2d", 0, 0.5, 0.5], ["O", "4i", 0.2594, 0, 0.2133], ["O", "8j", 0.024, 0.2584, 0.2842]], "relaxed_in": "r²SCAN", "starting_structure": "a calculated one from the Materials Project"}, "ground_state": {"method": "r²SCAN", "program": "our DFT code", "energy_above_hull_meV_per_atom": 0, "magnetic_order": "none"}, "notes_on_the_results": {"notes": ["Aligned by the mean electrostatic potential, HSE06's valence-band top lies 0.84 eV below r²SCAN's, and its conduction-band bottom 0.27 eV above r²SCAN's, whose gap is 3.47 eV with the supercell's settings. These values leave out spin–orbit coupling, which hardly changes the ground state's gap. Unless it is said below, a deep level stays put while those edges move, so its depth changes by that edge's shift.", "The level (+4/+2) takes more than one electron at once (negative U), and there the charge +3 lies 0.31 eV higher.", "At a charge of +4, it has 6 O at 1.92 Å, where Mg had 6 O at 2.07 Å. At a charge of +2, it has 6 O at 2.08 Å, where Mg had 6 O at 2.07 Å.", "At a charge of +4 the defect can capture an electron from the conduction-band bottom, which frees 2.42 eV. The atoms then move, by 1.2 amu^½ Å in mass-weighted distance, and give 0.75 eV to phonons, so the emission peaks at 1.67 eV. Of that relaxation, 0.15 eV is the correction for the cell's size, mostly for the ions' polarisation beyond it. The motion and its forces are only those within the cell. By the forces that set off that motion, the phonons' mean energy is 72 meV, and so the Huang–Rhys factor is 10. That makes the band 0.55 eV wide at half its height in the cold, and 0.58 eV at 300 K. The two states' parabolas cross 0.93 eV up, which is the classical barrier to capture without light. Any error in HSE06's gap passes into these energies. This capture is at the level (+4/+3), 2.16 eV above the valence-band top and 2.42 eV below the conduction-band bottom. That isn't among the levels above, since the state at a charge of +3 misses being stable by 0.31 eV where it comes nearest. In that state, with one unpaired electron, it has 6 O at 2.00 Å, where Mg had 6 O at 2.07 Å. Stiff modes rule the phonons' mean energy, so the Huang–Rhys factor is a lower bound. The electron is taken from its band's edge, though by this method it first traps itself in this crystal, by 0.31 eV, which would lower the zero-phonon line by as much. In our tests in GaN, this method's emission peaks were 0.15 to 0.9 eV too low.", "No run was made at a negative charge, since the search stops where PBEsol shows no level of the defect's own for more electrons, so such a state isn't ruled out. No search was made for a distortion that traps its electron on the host's atoms, and one so light is taken to stay free.", "No charge more negative than +2 was calculated. The defect may rearrange again to take more carriers, so which of those are stable isn't known.", "These numbers aren't settled, and are only for information. With the Fermi level at the valence-band top, the formation energy came out at 1.97 eV at a charge of +1 and 6.52 eV at 0. Counted from the valence-band top, the runs put the level (+2/+1) at 4.46 eV and the level (+1/0) at 4.55 eV.", "O₂ is taken as no richer than at 1000 K and 1 bar, and all else is at 0 K. With the Fermi level less than 1.55 eV above the valence-band top its energy is below zero, so it would form until it had pushed the Fermi level back.", "The size correction reaches 2.8 eV, so the energy at a charge of +4 and +3 is less sure. Only the nearest neighbours are listed, so longer bonds may be left out. HSE06 often makes so wide a gap too narrow, by a few tenths of an eV or, in the widest, by over 2 eV, so levels may lie further from one edge or both than is given, and one just inside the true gap may be missed. The edges' error also passes into the formation energies of charged states, and of those with a shallow or localised carrier."]}, "run_times": {"this_property": ["Our DFT code, r²SCAN single point (10 atoms, 4×4×4 k-mesh): 4 s on 4 vCPUs (Intel Xeon 6975P-C).", "Our DFT code, HSE06 single point with band energies (10 atoms, 48 k-points, bands at 2 k-points): 35 s on 16 vCPUs (AMD EPYC).", "Our DFT code, r²SCAN single point with band energies (10 atoms, 162 k-points, bands at 4 k-points): 7 s on 4 vCPUs (AMD EPYC).", "Our DFT code, r²SCAN DFPT Γ-point phonons, permittivity and Born charges with their ground state (10 atoms, 4×4×4 k-mesh, further k-points of its own for the field's response): 88 s on 4 vCPUs (Intel Xeon Platinum 8488C).", "pydefect, finite-size charge corrections, 14 runs: 1 to 3 s each on 4 vCPUs, summing to 30 s.", "Its runs, timed or not, include those on the perfect crystal, and any on an element, but not those behind its hull of competing phases."]}}